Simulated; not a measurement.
{"material": "amorphous SiO₂/largely crystalline HfO₂ with an oxide layer of 75% Zr and 25% Na", "family": "dipole layers between amorphous silica and largely crystalline hafnia", "design": {"dopant": "Zr", "codopant": "Na", "share": 25}, "added_cations_1e14_per_cm2": {"Na": 1.81, "Zr": 5.44}, "method": "Learned potentials made this structure. NEP89 quenched the two films, and PET-MAD relaxed them, and then, with every mass set to 25 u, melted the middle of the stack at 5000 K, held it at 3200 K for 4.5 ps, cooled it to 1400 K in 9 ps and then to 100 K, and relaxed it. r²SCAN at 500 eV (PAW, Γ point, dipole correction) then relaxed it for up to 12 steps, towards 0.12 eV/Å. Atoms tagged 0 stayed where the potentials put them, and those tagged 2 moved as one body. The undoped stacks' and crystalline oxides' values were calculated beforehand in the DFT code, with the same PAW files. A threshold shift is the vacuum step of a blank, which is the same stack with a layer of HfO₂, less this stack's.", "check_against_measurements": "This method missed its check: for six elements, differences between mean shifts were 0.32 V off, where 0.25 was allowed and predicting no change gives 0.44. That supports a large change's direction, and not its size. The other quantities are unchecked. No measured shift was compared for Na. No measured shift was compared for Zr.", "limits": "There is no silicon channel, gate metal or fixed charge, and the layer was put at the interface by hand. The potentials have no explicit long-range electrostatics. PET-MAD's energies favour large dipoles more than r²SCAN's do, so it probably exaggerates differences between layers. The slab's free faces can set its gap. The melt's height is fixed by an assumed volume for each oxide, which the added thickness mostly repeats.", "note": "This is one small glass. Its step scatters from glass to glass by 0.6 to 1.2 V, depending on the layer, so only the mean of many is a prediction. A state's shares are as the DFT code divides it among the atoms, and another division would give other shares.", "zero_of_the_shifts": "The blank only adds HfO₂ to HfO₂, which should shift nothing, yet its vacuum step lies 0.26 ± 0.05 V from that of the stack with no layer, for an unknown cause. So the zero of these shifts is unsure by about that much, and those from the blank were mostly more negative than the measured ones.", "threshold_shift_of_all_cells_V": {"mean": -0.462, "standard_error": 0.076, "cells": 128, "mean_from_the_stack_with_no_layer": -0.198}, "r2SCAN": {"vacuum_step_hafnia_less_silica_eV": -0.983, "slab_gap_eV": 3.865, "highest_filled_state_shares": {"O": 0.93, "Si": 0.05, "Hf": 0.0, "Zr": 0.0, "Na": 0.02}, "lowest_empty_state_shares": {"O": 0.34, "Si": 0.04, "Hf": 0.01, "Zr": 0.61, "Na": 0.0}, "threshold_shift_V": -0.561, "largest_force_left_eV_per_angstrom": 0.064, "dopants": {"Na": {"effective_coordination_number": 4.3, "oxygen_bond_angstrom": 2.303, "share_of_its_oxygens_on_Si": 0.88, "share_of_its_oxygens_on_Hf": 0.38}, "Zr": {"effective_coordination_number": 4.78, "oxygen_bond_angstrom": 2.057, "share_of_its_oxygens_on_Si": 0.6, "share_of_its_oxygens_on_Hf": 0.4}}, "Si_O_Si_bridges": 37, "oxygens_on_one_Si": 22, "O_O_bonds": 0}, "structure_from_the_learned_potentials": {"cell_angstrom": [10.5, 10.5, 29.0], "elements": "O Si Si Si O O O Si O O O O O O O Si O O Si Si O O Si O O Si O O Si O Si O Si O Si O O O Si O O O O O Si Si O O O Si O O O O Si O O Si O O O O O Si O Si O Si Si Si O O O O O Hf O Hf O O Hf Hf Hf Hf Hf O O O Hf O O O O Hf O Hf O O O O O O O O O O O O O Hf O Hf Hf O Hf Hf O O O O Hf Hf O O O Hf O O Hf O Hf Hf Hf O O O Hf O O O O Hf O O Zr Na Zr O Na O O O O Zr O O O Zr Zr O O O Zr O O", "tags": "111010100110101011000100100011101000011111101111011010101000010100111010111121111111212121222221221212221222122122211111211122211122221122122121111111111111111111111", "positions_angstrom": [[9.956, 9.144, 10.577], [6.848, 8.333, 10.421], [4.276, 6.63, 11.407], [6.634, 8.382, 7.554], [7.287, 9.597, 11.394], [3.826, 2.789, 8.869], [9.603, 0.579, 16.526], [9.465, 2.589, 8.322], [0.504, 2.255, 7.858], [0.343, 8.839, 14.949], [2.85, 6.245, 10.584], [0.215, 10.23, 7.815], [4.764, 1.741, 13.329], [9.564, 5.928, 6.134], [4.592, 0.589, 10.685], [0.152, 10.073, 6.18], [1.16, 4.138, 10.14], [7.596, 4.217, 11.256], [8.408, 1.641, 5.885], [4.251, 2.934, 7.329], [5.741, 6.997, 7.556], [2.247, 0.851, 13.463], [5.97, 5.375, 7.477], [7.142, 5.053, 6.413], [5.146, 5.231, 11.238], [5.689, 0.572, 6.147], [8.088, 7.968, 7.01], [10.138, 7.206, 8.445], [0.627, 2.658, 10.593], [2.971, 3.359, 14.102], [6.213, 4.323, 10.445], [8.391, 1.663, 7.52], [4.215, 2.126, 10.321], [6.766, 9.087, 8.996], [2.854, 0.858, 6.192], [1.548, 0.157, 5.52], [4.211, 0.313, 5.477], [1.335, 1.259, 10.025], [9.733, 7.608, 9.999], [5.305, 10.134, 19.627], [5.684, 2.794, 10.588], [0.219, 6.613, 10.795], [1.219, 5.134, 12.543], [4.683, 4.481, 7.03], [1.424, 5.543, 10.951], [3.304, 8.021, 16.218], [6.757, 3.607, 13.741], [9.591, 2.452, 9.955], [3.076, 2.492, 6.268], [7.856, 3.308, 12.584], [3.878, 6.898, 12.891], [6.43, 4.784, 8.912], [8.128, 7.306, 10.308], [9.149, 4.119, 7.925], [9.4, 8.129, 14.764], [2.651, 0.53, 7.803], [5.392, 7.705, 10.766], [9.586, 7.378, 6.911], [9.504, 0.503, 5.486], [8.792, 3.213, 5.486], [6.974, 1.133, 5.296], [3.161, 2.612, 11.497], [6.045, 9.573, 6.641], [3.212, 2.111, 13.092], [5.433, 1.809, 7.183], [8.686, 4.574, 6.431], [9.803, 0.704, 13.978], [8.858, 1.205, 15.235], [0.336, 3.934, 13.24], [1.196, 0.878, 8.437], [7.817, 1.644, 12.29], [10.424, 8.464, 6.014], [1.79, 1.638, 16.294], [2.18, 6.877, 15.998], [1.59, 2.649, 20.033], [10.375, 4.105, 19.547], [10.308, 1.154, 21.889], [3.436, 4.093, 19.521], [4.983, 7.639, 20.094], [10.273, 2.687, 18.119], [4.915, 1.147, 18.269], [1.498, 1.499, 18.329], [10.107, 8.814, 19.493], [6.758, 8.594, 19.461], [6.808, 4.933, 23.277], [0.539, 4.048, 14.839], [5.059, 8.885, 23.642], [8.537, 4.843, 19.493], [5.059, 7.517, 22.171], [4.988, 4.546, 15.697], [3.304, 3.682, 21.691], [6.808, 6.401, 21.883], [10.311, 3.682, 21.694], [10.307, 4.931, 23.28], [3.306, 1.153, 21.886], [8.807, 1.199, 18.347], [5.055, 3.636, 23.642], [1.56, 8.882, 23.643], [7.315, 4.808, 16.643], [10.307, 6.401, 21.887], [3.036, 0.196, 18.644], [1.56, 3.635, 23.654], [1.557, 0.824, 23.704], [8.558, 0.828, 23.703], [1.605, 7.985, 19.958], [8.554, 6.08, 23.701], [6.815, 3.68, 21.694], [5.059, 0.826, 23.696], [5.052, 2.526, 19.998], [5.058, 2.267, 22.17], [6.815, 8.93, 21.688], [1.348, 0.102, 15.046], [1.557, 7.516, 22.168], [1.557, 6.078, 23.701], [8.558, 7.518, 22.169], [1.57, 6.606, 18.005], [5.658, 10.216, 17.096], [8.556, 2.307, 20.078], [0.06, 7.866, 17.878], [1.651, 5.215, 19.622], [10.308, 10.178, 23.274], [3.527, 8.987, 19.635], [8.524, 7.693, 20.108], [5.41, 4.902, 19.014], [3.31, 6.402, 21.887], [6.81, 10.182, 23.273], [10.31, 8.931, 21.687], [0.146, 0.22, 19.056], [6.97, 3.671, 19.585], [6.601, 7.443, 17.867], [1.557, 2.269, 22.178], [8.56, 2.271, 22.176], [3.307, 10.178, 23.273], [8.563, 3.636, 23.652], [8.709, 2.83, 15.587], [0.11, 5.169, 17.554], [3.307, 4.931, 23.278], [6.811, 1.153, 21.883], [7.255, 0.907, 15.148], [5.06, 6.078, 23.704], [8.561, 8.885, 23.644], [5.57, 5.907, 17.216], [3.307, 8.93, 21.686], [3.326, 5.129, 17.615], [9.129, 10.123, 12.131], [1.796, 7.01, 13.806], [6.536, 3.04, 15.684], [9.49, 6.52, 14.993], [4.784, 4.921, 13.528], [0.578, 2.634, 12.22], [9.217, 4.015, 13.121], [3.268, 7.975, 17.888], [3.264, 2.682, 18.131], [6.236, 9.296, 15.494], [6.94, 2.227, 17.994], [4.85, 7.571, 15.868], [8.112, 8.687, 15.562], [9.475, 4.805, 15.982], [3.285, 3.474, 16.128], [9.083, 8.535, 13.175], [2.917, 9.458, 15.608], [8.235, 9.921, 18.956], [5.896, 0.562, 12.27], [5.735, 9.666, 13.623], [4.787, 2.113, 16.299]]}, "structure_after_r2SCAN": {"cell_angstrom": [10.5, 10.5, 29.0], "elements": "O Si Si Si O O O Si O O O O O O O Si O O Si Si O O Si O O Si O O Si O Si O Si O Si O O O Si O O O O O Si Si O O O Si O O O O Si O O Si O O O O O Si O Si O Si Si Si O O O O O Hf O Hf O O Hf Hf Hf Hf Hf O O O Hf O O O O Hf O Hf O O O O O O O O O O O O O Hf O Hf Hf O Hf Hf O O O O Hf Hf O O O Hf O O Hf O Hf Hf Hf O O O Hf O O O O Hf O O Zr Na Zr O Na O O O O Zr O O O Zr Zr O O O Zr O O", "tags": "111010100110101011000100100011101000011111101111011010101000010100111010111121111111212121222221221212221222122122211111211122211122221122122121111111111111111111111", "positions_angstrom": [[10.065, 9.093, 10.527], [6.91, 8.285, 10.398], [4.354, 6.563, 11.406], [6.634, 8.382, 7.554], [7.4, 9.528, 11.355], [3.826, 2.789, 8.869], [9.92, 0.401, 16.363], [9.465, 2.589, 8.322], [0.504, 2.255, 7.858], [0.542, 8.666, 14.816], [2.93, 6.209, 10.572], [0.215, 10.23, 7.815], [4.899, 1.645, 13.26], [9.564, 5.928, 6.134], [4.661, 0.535, 10.61], [0.152, 10.073, 6.18], [1.231, 4.1, 10.1], [7.666, 4.158, 11.206], [8.408, 1.641, 5.885], [4.251, 2.934, 7.329], [5.741, 6.997, 7.556], [2.398, 0.729, 13.394], [5.97, 5.375, 7.477], [7.142, 5.053, 6.413], [5.206, 5.152, 11.25], [5.689, 0.572, 6.147], [8.088, 7.968, 7.01], [10.138, 7.206, 8.445], [0.671, 2.636, 10.563], [3.13, 3.237, 14.09], [6.27, 4.27, 10.429], [8.391, 1.663, 7.52], [4.28, 2.078, 10.282], [6.766, 9.087, 8.996], [2.854, 0.858, 6.192], [1.548, 0.157, 5.52], [4.211, 0.313, 5.477], [1.351, 1.225, 10.017], [9.794, 7.56, 9.999], [5.654, 9.886, 19.514], [5.762, 2.733, 10.513], [0.289, 6.554, 10.768], [1.327, 5.075, 12.505], [4.683, 4.481, 7.03], [1.504, 5.499, 10.921], [3.579, 7.797, 16.102], [6.91, 3.462, 13.686], [9.624, 2.457, 9.949], [3.076, 2.492, 6.268], [7.986, 3.218, 12.503], [3.985, 6.819, 12.898], [6.43, 4.784, 8.912], [8.186, 7.264, 10.276], [9.149, 4.119, 7.925], [9.592, 7.961, 14.656], [2.651, 0.53, 7.803], [5.47, 7.632, 10.754], [9.586, 7.378, 6.911], [9.504, 0.503, 5.486], [8.792, 3.213, 5.486], [6.974, 1.133, 5.296], [3.26, 2.557, 11.479], [6.045, 9.573, 6.641], [3.341, 2.011, 13.051], [5.433, 1.809, 7.183], [8.686, 4.574, 6.431], [10.012, 0.565, 13.836], [9.11, 1.053, 15.12], [0.445, 3.865, 13.179], [1.196, 0.878, 8.437], [7.95, 1.565, 12.195], [10.424, 8.464, 6.014], [2.104, 1.411, 16.227], [2.47, 6.636, 15.92], [1.92, 2.395, 19.95], [10.703, 3.852, 19.458], [10.657, 0.89, 21.783], [3.757, 3.858, 19.454], [5.328, 7.388, 19.984], [10.613, 2.447, 18.02], [5.223, 0.918, 18.187], [1.832, 1.258, 18.257], [10.439, 8.577, 19.383], [7.113, 8.349, 19.357], [7.157, 4.669, 23.172], [0.678, 3.903, 14.764], [5.408, 8.621, 23.536], [8.862, 4.579, 19.412], [5.408, 7.253, 22.066], [5.253, 4.343, 15.645], [3.653, 3.418, 21.586], [7.157, 6.136, 21.777], [10.66, 3.418, 21.589], [10.656, 4.667, 23.175], [3.655, 0.889, 21.781], [9.135, 0.962, 18.234], [5.404, 3.372, 23.537], [1.91, 8.617, 23.538], [7.582, 4.609, 16.602], [10.656, 6.137, 21.782], [3.365, -0.044, 18.576], [1.909, 3.371, 23.549], [1.906, 0.56, 23.598], [8.907, 0.564, 23.597], [1.949, 7.719, 19.844], [8.903, 5.815, 23.596], [7.164, 3.416, 21.589], [5.408, 0.562, 23.59], [5.395, 2.272, 19.906], [5.408, 2.003, 22.065], [7.164, 8.666, 21.583], [1.57, -0.088, 14.978], [1.906, 7.252, 22.063], [1.906, 5.814, 23.596], [8.908, 7.254, 22.064], [1.889, 6.374, 17.944], [5.925, 9.996, 16.987], [8.886, 2.04, 19.967], [0.396, 7.657, 17.763], [1.974, 4.965, 19.563], [10.657, 9.914, 23.169], [3.88, 8.739, 19.531], [8.869, 7.446, 19.997], [5.726, 4.65, 18.928], [3.659, 6.138, 21.781], [7.159, 9.918, 23.168], [10.659, 8.667, 21.582], [0.465, -0.024, 18.928], [7.297, 3.416, 19.478], [6.908, 7.216, 17.764], [1.906, 2.005, 22.072], [8.909, 2.007, 22.07], [3.656, 9.914, 23.168], [8.912, 3.372, 23.547], [8.955, 2.662, 15.496], [0.402, 4.963, 17.509], [3.656, 4.666, 23.173], [7.161, 0.888, 21.778], [7.514, 0.734, 15.048], [5.409, 5.814, 23.599], [8.91, 8.621, 23.539], [5.848, 5.704, 17.153], [3.656, 8.666, 21.581], [3.61, 4.913, 17.563], [9.253, 10.022, 12.101], [1.911, 6.902, 13.79], [6.797, 2.843, 15.61], [9.702, 6.357, 14.919], [4.938, 4.842, 13.525], [0.695, 2.568, 12.181], [9.335, 3.956, 13.021], [3.598, 7.755, 17.773], [3.583, 2.456, 18.065], [6.456, 9.134, 15.356], [7.268, 1.986, 17.886], [5.13, 7.372, 15.748], [8.32, 8.51, 15.482], [9.702, 4.666, 15.963], [3.573, 3.266, 16.087], [9.227, 8.377, 13.084], [3.132, 9.233, 15.512], [8.576, 9.669, 18.815], [6.009, 0.492, 12.167], [5.886, 9.592, 13.522], [5.078, 1.901, 16.227]]}, "run_times": ["melt and quench of 2 cells with the learned potential PET-MAD, 64 runs (165 atoms): 2,110 to 6,546 s each on 4 vCPUs (AMD EPYC, Intel Xeon).", "r²SCAN relaxation, 128 runs (165 atoms): 109 to 1,124 s each on 16 vCPUs (AMD EPYC, Intel Xeon).", "HSE06 single point, 4 runs (165 atoms): 453 to 757 s each on 16 vCPUs (AMD EPYC)."]}